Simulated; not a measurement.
{"material": "amorphous SiO₂/largely crystalline HfO₂ with an oxide layer of 50% Lu and 50% Ti", "family": "dipole layers between amorphous silica and largely crystalline hafnia", "design": {"dopant": "Lu", "codopant": "Ti", "share": 50}, "added_cations_1e14_per_cm2": {"Lu": 3.63, "Ti": 3.63}, "method": "Learned potentials made this structure. NEP89 quenched the two films, and PET-MAD relaxed them, and then, with every mass set to 25 u, melted the middle of the stack at 5000 K, held it at 3200 K for 4.5 ps, cooled it to 1400 K in 9 ps and then to 100 K, and relaxed it. r²SCAN at 500 eV (PAW, Γ point, dipole correction) then relaxed it for up to 12 steps, towards 0.12 eV/Å. Atoms tagged 0 stayed where the potentials put them, and those tagged 2 moved as one body. The undoped stacks' and crystalline oxides' values were calculated beforehand in the DFT code, with the same PAW files. A threshold shift is the vacuum step of a blank, which is the same stack with a layer of HfO₂, less this stack's.", "check_against_measurements": "This method missed its check: for six elements, differences between mean shifts were 0.32 V off, where 0.25 was allowed and predicting no change gives 0.44. That supports a large change's direction, and not its size. The other quantities are unchecked. No measured shift was compared for Lu. Measured with Ti alone, in other stacks: about +0.25 V for 1 nm of its oxide (Maeng et al., Applied Physics Letters 96, 082905, 2010).", "limits": "There is no silicon channel, gate metal or fixed charge, and the layer was put at the interface by hand. The potentials have no explicit long-range electrostatics. PET-MAD's energies favour large dipoles more than r²SCAN's do, so it probably exaggerates differences between layers. The slab's free faces can set its gap. The melt's height is fixed by an assumed volume for each oxide, which the added thickness mostly repeats.", "note": "This is one small glass. Its step scatters from glass to glass by 0.6 to 1.2 V, depending on the layer, so only the mean of many is a prediction. A state's shares are as the DFT code divides it among the atoms, and another division would give other shares.", "zero_of_the_shifts": "The blank only adds HfO₂ to HfO₂, which should shift nothing, yet its vacuum step lies 0.26 ± 0.05 V from that of the stack with no layer, for an unknown cause. So the zero of these shifts is unsure by about that much, and those from the blank were mostly more negative than the measured ones. This layer's mean shift is negative from the blank and positive from the stack with no layer, so the calculation doesn't show which way it moves a threshold.", "threshold_shift_of_all_cells_V": {"mean": -0.128, "standard_error": 0.069, "cells": 127, "mean_from_the_stack_with_no_layer": 0.135}, "r2SCAN": {"vacuum_step_hafnia_less_silica_eV": -2.03, "slab_gap_eV": 3.645, "highest_filled_state_shares": {"Si": 0.02, "O": 0.91, "Hf": 0.0, "Lu": 0.05, "Ti": 0.02}, "lowest_empty_state_shares": {"Si": 0.0, "O": 0.2, "Hf": 0.06, "Lu": 0.0, "Ti": 0.73}, "threshold_shift_V": 0.198, "largest_force_left_eV_per_angstrom": 0.114, "dopants": {"Lu": {"effective_coordination_number": 5.86, "oxygen_bond_angstrom": 2.22, "share_of_its_oxygens_on_Si": 0.39, "share_of_its_oxygens_on_Hf": 0.5}, "Ti": {"effective_coordination_number": 4.37, "oxygen_bond_angstrom": 1.863, "share_of_its_oxygens_on_Si": 0.17, "share_of_its_oxygens_on_Hf": 0.67}}, "Si_O_Si_bridges": 41, "oxygens_on_one_Si": 14, "O_O_bonds": 0}, "structure_from_the_learned_potentials": {"cell_angstrom": [10.5, 10.5, 29.0], "elements": "Si O O O O Si O Si O O O O O O O O Si O O O O Si Si O Si Si Si Si O O O O O O O O O Si O O O Si Si O O O Si O Si Si Si Si O O Si O O O O O O O Si Si O O Si Si O Si O O Hf O O O Hf O O Hf O Hf Hf Hf O O O Hf Hf Hf O O O O O O O O O O O Hf O Hf Hf O O O Hf Hf O Hf O Hf O O O O O Hf Hf O O O O O Hf O O O O Hf Hf O Hf O O O O O O O Hf Hf Lu Ti Ti Ti O Lu O O O O O Lu O Lu O O O O O Ti O O", "tags": "1111100110011010000000000111011101111111110010011001101101101011000000012121111111212112121212121221222211211111112122222122211122122111222212221111111111111111111111", "positions_angstrom": [[2.673, 9.807, 10.976], [4.936, 0.743, 14.833], [0.463, 6.566, 16.001], [5.13, 8.726, 13.458], [7.843, 5.158, 11.527], [8.188, 0.898, 6.755], [1.486, 5.811, 5.107], [4.852, 2.329, 14.515], [2.743, 8.146, 10.899], [5.612, 6.841, 7.103], [10.018, 4.666, 8.366], [5.73, 3.625, 10.769], [1.136, 3.708, 16.04], [2.063, 1.444, 7.726], [8.866, 9.346, 10.171], [3.98, 1.221, 5.778], [5.26, 0.381, 6.349], [0.76, 6.857, 7.422], [5.217, 0.581, 7.949], [10.128, 4.132, 5.859], [8.543, 2.496, 7.082], [6.962, 6.324, 7.902], [1.515, 7.2, 6.016], [6.756, 0.891, 5.943], [4.861, 9.972, 9.057], [1.646, 6.952, 10.858], [9.696, 2.644, 10.448], [9.326, 0.831, 12.956], [9.312, 0.175, 5.781], [2.633, 10.253, 12.519], [8.317, 3.339, 9.85], [1.704, 5.852, 12.043], [3.102, 7.544, 6.229], [8.756, 7.687, 14.884], [6.746, 6.619, 13.509], [4.009, 10.455, 10.312], [6.27, 9.421, 9.685], [2.372, 4.114, 15.095], [1.498, 10.368, 9.981], [10.406, 1.756, 9.257], [6.627, 5.445, 9.217], [4.555, 3.736, 11.904], [1.259, 4.335, 5.82], [4.125, 8.691, 8.364], [1.677, 5.938, 9.586], [7.865, 5.227, 7.036], [2.407, 1.551, 6.096], [8.582, 7.872, 12.256], [9.994, 7.849, 15.902], [0.943, 5.465, 8.243], [9.067, 4.085, 7.115], [7.736, 9.176, 9.047], [9.284, 8.403, 17.295], [0.387, 9.993, 7.646], [9.64, 8.766, 11.44], [10.13, 1.733, 14.012], [1.448, 0.438, 5.4], [9.099, 1.694, 11.608], [3.0, 3.568, 11.347], [7.754, 7.709, 8.334], [0.336, 3.621, 11.177], [8.077, 10.421, 8.101], [7.117, 4.364, 10.338], [1.646, 4.212, 11.99], [0.643, 8.482, 5.463], [5.111, 9.277, 6.024], [0.287, 9.986, 6.022], [4.492, 8.036, 6.907], [2.027, 2.975, 5.362], [0.948, 0.635, 8.647], [1.867, 4.512, 7.323], [1.559, 3.915, 13.615], [8.394, 9.685, 22.355], [8.369, 6.023, 17.095], [4.513, 9.678, 23.841], [8.06, 2.345, 20.249], [0.022, 10.055, 17.598], [2.075, 2.701, 20.277], [9.167, 0.724, 16.795], [2.261, 7.447, 16.134], [5.378, 2.66, 20.114], [6.26, 8.138, 20.061], [0.559, 0.924, 23.452], [3.646, 9.734, 14.174], [7.278, 0.936, 22.072], [8.551, 3.178, 16.319], [7.579, 4.182, 18.576], [5.81, 0.931, 23.466], [6.159, 4.446, 19.985], [3.151, 6.169, 22.361], [6.714, 7.871, 18.239], [1.704, 9.671, 23.879], [2.575, 6.241, 20.271], [4.513, 6.173, 23.843], [7.866, 6.184, 20.223], [1.705, 6.169, 23.88], [3.364, 9.419, 16.239], [6.958, 6.185, 23.893], [1.708, 2.67, 23.879], [2.411, 4.817, 18.228], [4.563, 4.429, 21.878], [0.561, 7.922, 23.456], [4.559, 0.926, 21.88], [0.56, 4.422, 23.455], [1.329, 0.838, 20.001], [5.121, 9.765, 19.357], [4.516, 2.681, 23.835], [6.154, 2.925, 15.271], [3.419, 9.418, 18.229], [1.041, 7.965, 20.074], [0.024, 6.332, 19.588], [6.424, 0.991, 19.923], [6.946, 1.359, 18.037], [10.008, 3.441, 14.982], [9.806, 0.936, 21.868], [0.02, 9.606, 19.676], [9.81, 7.93, 21.873], [4.563, 7.921, 21.883], [9.763, 9.685, 23.826], [5.81, 4.431, 23.468], [8.396, 6.185, 22.361], [1.639, 8.255, 18.155], [7.281, 7.933, 22.075], [6.959, 2.682, 23.888], [6.956, 9.682, 23.885], [3.845, 7.331, 17.64], [1.284, 4.538, 19.76], [2.596, 9.589, 20.298], [2.032, 0.921, 22.064], [9.764, 6.179, 23.834], [0.642, 9.055, 15.783], [8.394, 2.686, 22.357], [3.149, 9.672, 22.362], [6.04, 6.501, 15.9], [8.785, 2.398, 18.27], [2.853, 7.862, 14.292], [9.808, 4.433, 21.872], [2.037, 7.92, 22.071], [7.281, 4.438, 22.077], [2.033, 4.421, 22.066], [7.543, 9.693, 20.364], [9.766, 2.681, 23.828], [5.812, 7.929, 23.47], [3.149, 2.673, 22.357], [7.227, 0.934, 15.845], [8.298, 6.114, 12.974], [7.296, 7.683, 16.583], [3.855, 5.85, 18.66], [10.382, 1.426, 18.844], [7.21, 8.858, 13.697], [10.06, 4.06, 18.768], [5.204, 6.27, 20.024], [7.933, 0.399, 13.693], [4.838, 2.485, 12.909], [3.043, 5.562, 15.398], [4.666, 6.598, 14.08], [5.137, 4.626, 18.139], [6.71, 4.568, 16.591], [10.086, 9.959, 12.445], [2.039, 0.389, 18.137], [3.518, 2.985, 15.147], [0.255, 7.744, 10.933], [4.567, 5.102, 12.709], [8.94, 5.613, 18.757], [9.183, 4.884, 13.988], [6.859, 9.303, 15.797]]}, "structure_after_r2SCAN": {"cell_angstrom": [10.5, 10.5, 29.0], "elements": "Si O O O O Si O Si O O O O O O O O Si O O O O Si Si O Si Si Si Si O O O O O O O O O Si O O O Si Si O O O Si O Si Si Si Si O O Si O O O O O O O Si Si O O Si Si O Si O O Hf O O O Hf O O Hf O Hf Hf Hf O O O Hf Hf Hf O O O O O O O O O O O Hf O Hf Hf O O O Hf Hf O Hf O Hf O O O O O Hf Hf O O O O O Hf O O O O Hf Hf O Hf O O O O O O O Hf Hf Lu Ti Ti Ti O Lu O O O O O Lu O Lu O O O O O Ti O O", "tags": "1111100110011010000000000111011101111111110010011001101101101011000000012121111111212112121212121221222211211111112122222122211122122111222212221111111111111111111111", "positions_angstrom": [[2.631, 9.741, 10.951], [4.68, 0.462, 14.763], [0.134, 6.223, 15.897], [4.828, 8.489, 13.434], [7.748, 5.012, 11.51], [8.188, 0.898, 6.755], [1.486, 5.811, 5.107], [4.592, 2.039, 14.366], [2.68, 8.08, 10.885], [5.612, 6.841, 7.103], [10.018, 4.666, 8.366], [5.619, 3.533, 10.706], [0.884, 3.404, 15.95], [2.063, 1.444, 7.726], [8.872, 9.259, 10.17], [3.98, 1.221, 5.778], [5.26, 0.381, 6.349], [0.76, 6.857, 7.422], [5.217, 0.581, 7.949], [10.128, 4.132, 5.859], [8.543, 2.496, 7.082], [6.962, 6.324, 7.902], [1.515, 7.2, 6.016], [6.756, 0.891, 5.943], [4.861, 9.972, 9.057], [1.596, 6.873, 10.898], [9.583, 2.547, 10.424], [9.097, 0.682, 12.922], [9.312, 0.175, 5.781], [2.489, 10.148, 12.502], [8.219, 3.246, 9.798], [1.7, 5.714, 12.027], [3.102, 7.544, 6.229], [8.429, 7.348, 14.803], [6.462, 6.47, 13.352], [3.993, 10.391, 10.335], [6.273, 9.427, 9.681], [2.108, 3.819, 14.994], [1.488, 10.34, 9.959], [10.357, 1.705, 9.242], [6.596, 5.415, 9.2], [4.42, 3.486, 11.825], [1.259, 4.335, 5.82], [4.125, 8.691, 8.364], [1.651, 5.913, 9.594], [7.865, 5.227, 7.036], [2.407, 1.551, 6.096], [8.402, 7.732, 12.223], [9.667, 7.51, 15.823], [0.943, 5.465, 8.243], [9.067, 4.085, 7.115], [7.738, 9.173, 9.043], [8.911, 8.032, 17.203], [0.387, 9.993, 7.646], [9.522, 8.626, 11.485], [9.834, 1.58, 14.032], [1.448, 0.438, 5.4], [8.976, 1.565, 11.566], [2.866, 3.397, 11.248], [7.754, 7.709, 8.334], [0.194, 3.558, 11.128], [8.077, 10.421, 8.101], [7.018, 4.273, 10.289], [1.535, 4.076, 11.919], [0.643, 8.482, 5.463], [5.111, 9.277, 6.024], [0.287, 9.986, 6.022], [4.492, 8.036, 6.907], [2.027, 2.975, 5.362], [0.948, 0.635, 8.647], [1.867, 4.512, 7.323], [1.352, 3.73, 13.513], [7.859, 9.252, 22.342], [8.013, 5.659, 17.094], [3.978, 9.246, 23.828], [7.565, 1.96, 20.234], [-0.373, 9.692, 17.564], [1.648, 2.285, 20.272], [8.785, 0.369, 16.775], [1.931, 7.105, 16.053], [4.905, 2.217, 20.045], [5.833, 7.694, 20.014], [0.024, 0.491, 23.439], [3.344, 9.467, 14.166], [6.744, 0.503, 22.059], [8.197, 2.826, 16.327], [7.162, 3.78, 18.541], [5.276, 0.498, 23.453], [5.731, 3.98, 19.94], [2.616, 5.736, 22.348], [6.333, 7.493, 18.188], [1.169, 9.238, 23.866], [2.137, 5.821, 20.248], [3.978, 5.74, 23.83], [7.416, 5.775, 20.207], [1.171, 5.736, 23.867], [3.042, 9.096, 16.236], [6.424, 5.752, 23.88], [1.173, 2.237, 23.866], [2.028, 4.364, 18.223], [4.028, 3.996, 21.865], [0.026, 7.489, 23.444], [4.024, 0.494, 21.867], [0.025, 3.989, 23.442], [0.909, 0.427, 19.97], [4.691, 9.335, 19.344], [3.981, 2.248, 23.822], [5.869, 2.642, 15.162], [3.002, 9.023, 18.203], [0.618, 7.553, 20.009], [-0.401, 5.913, 19.564], [5.977, 0.559, 19.865], [6.534, 0.948, 17.993], [9.661, 3.238, 15.036], [9.271, 0.503, 21.855], [-0.406, 9.188, 19.632], [9.276, 7.497, 21.86], [4.028, 7.488, 21.87], [9.228, 9.252, 23.813], [5.275, 3.998, 23.455], [7.862, 5.752, 22.348], [1.232, 7.863, 18.105], [6.746, 7.5, 22.062], [6.424, 2.25, 23.875], [6.421, 9.25, 23.872], [3.44, 6.943, 17.638], [0.871, 4.123, 19.727], [2.149, 9.161, 20.28], [1.498, 0.489, 22.051], [9.23, 5.747, 23.821], [0.294, 8.723, 15.743], [7.86, 2.253, 22.344], [2.614, 9.24, 22.349], [5.733, 6.183, 15.812], [8.367, 1.996, 18.258], [2.546, 7.594, 14.242], [9.273, 4.0, 21.859], [1.502, 7.487, 22.058], [6.746, 4.005, 22.064], [1.498, 3.988, 22.053], [7.093, 9.264, 20.345], [9.232, 2.248, 23.815], [5.277, 7.496, 23.457], [2.614, 2.24, 22.344], [6.884, 0.662, 15.768], [8.072, 5.961, 12.99], [6.961, 7.377, 16.532], [3.451, 5.439, 18.632], [9.94, 1.017, 18.873], [6.918, 8.656, 13.602], [9.649, 3.646, 18.746], [4.782, 5.827, 20.011], [7.68, 0.203, 13.6], [4.672, 2.162, 12.755], [2.774, 5.263, 15.367], [4.406, 6.348, 14.018], [4.75, 4.252, 18.073], [6.35, 4.24, 16.539], [9.925, 9.826, 12.5], [1.616, -0.005, 18.117], [3.245, 2.675, 14.986], [0.186, 7.619, 11.07], [4.413, 4.742, 12.794], [8.512, 5.2, 18.757], [8.789, 4.648, 14.046], [6.578, 8.995, 15.724]]}, "run_times": ["melt and quench of 2 cells with the learned potential PET-MAD, 64 runs (166 atoms): 2,174 to 5,168 s each on 4 vCPUs (AMD EPYC, Intel Xeon).", "r²SCAN relaxation, 128 runs (166 atoms): 127 to 1,199 s each on 16 vCPUs (AMD EPYC, Intel Xeon).", "HSE06 single point, 3 runs (166 atoms): 508 to 997 s each on 16 vCPUs (AMD EPYC, Intel Xeon)."]}